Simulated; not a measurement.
{"formula": "VRh6Ir2", "space_group": "C2/m", "property": "Bader charges", "method": {"name": "r²SCAN, with Bader's analysis of the density", "program": "our DFT code", "known_error": "In our tests on over 100 crystals, our DFT code's and VASP's mean charges of an element differed by 0.01 e in the median, and by about 0.3 e at most, in perchlorates, where our DFT code's match a calculation with all the electrons."}, "notes": ["Sites are numbered by element in the order of the structure's list, and are given only where an element's atoms differ by 0.05 e or more.", "A Bader charge is not an oxidation state: in a salt it's usually smaller, and in an alloy it also counts how the atoms share the space.", "Our own script averages the atoms' charges, and gives any maximum of the density on a bond between two like atoms of a non-metal or metalloid to those atoms.", "Electrons between the atoms, as in an electride, count as an atom's unless the density has a maximum there.", "The values leave out spin–orbit coupling."], "values": {"mean_charges_e": {"V": 1.27, "Rh": -0.08, "Ir": -0.38}, "charges_of_unlike_sites_e": {"Rh1": -0.07, "Rh2": -0.02, "Rh3": -0.17}, "mean_basin_volumes_Å3": {"V": 8.8, "Rh": 13.9, "Ir": 15.7}}, "structure": {"cell": {"a": 13.997, "b": 2.699, "c": 6.74, "beta": 103.63}, "sites": [["V", "2a", 0, 0, 0], ["Rh", "4i", 0.0733, 0, 0.6671], ["Rh", "4i", 0.256, 0, 0.3273], ["Rh", "4i", 0.3396, 0, 0.0047], ["Ir", "4i", 0.4089, 0, 0.6763]], "relaxed_in": "r²SCAN", "starting_structure": "a calculated one from the Alexandria database"}, "ground_state": {"method": "r²SCAN", "program": "our DFT code", "energy_above_hull_meV_per_atom": 43, "magnetic_order": "none"}, "run_times": {"this_property": ["Our DFT code, r²SCAN single point with Bader charges (9 atoms, 756 k-points): 24 s on 16 vCPUs (Intel Xeon)."]}}